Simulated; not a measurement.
{"reaction": "Nb(NEtMe)5 → Nb(NHMe)(NEtMe)4 + C2H4", "what": "Loss of an alkene from NEtMe in pentakis(ethylmethylamido)niobium, in the gas", "ligands": {"NEtMe": "ethylmethylamido", "NHMe": "methylamido"}, "about": "Each species is calculated as one uncharged molecule in vacuum, in its lowest form found, whatever its form in a real solid, liquid or vapour. Molecules are chosen to fill series, and some have never been made.", "series": ["Loss of an alkene from NEtMe in M(NEtMe)5, in the gas", "Loss of an alkene from X in NbX5, in the gas"], "method": {"program": "The DFT code, in Gaussian basis sets, with all electrons and scalar relativity (X2C).", "structures": "Shapes, conformers and spins were searched with the learned potential OrbMol-v2. The lowest few of each spin were then relaxed in PBE0-D3(BJ), which also gave the harmonic vibrations. That used x2c-TZVPPall on C and H, and the energies' basis on other atoms.", "energies": "Single points on those structures, each with a search for lower electronic states, in x2c-TZVPPall (quadruple zeta from K on) with added diffuse functions, and with no counterpoise correction. Open shells are unrestricted, and so is a singlet where that lowers it. Each species has the spin that is lowest in ωB97M-V, which is the main method. ωB97M(2) is a double hybrid.", "thermal_terms": "An ideal gas at 1 bar, of rigid rotors with PBE0-D3(BJ)'s unscaled harmonic vibrations. The entropy of modes under about 100 cm⁻¹ is damped by Grimme's formula. Only one conformer counts, so entropies and free energies of floppy molecules are rough. All the methods share these terms, and the spin–orbit shift.", "charges_and_bond_orders": "Intrinsic charges and spin populations come from the DFT code's own form of intrinsic atomic orbitals, and bond orders are Wiberg–Mayer indices in similar orbitals.", "spin_orbit_coupling": "Its shift is that of self-consistent two-component PBE0, in a triple-zeta basis with spin–orbit core potentials on heavy atoms. A light degenerate radical has its first-order lowering instead, and a free F, Cl or Br atom has its hydride's shift plus that lowering (an atom's from the DFT code's built-in PBE atom)."}, "check_against_measurements": "This kind of step is unchecked, as the check had no such case. On 16 measured enthalpies of reductive elimination (of H2, CH4, SiH4 or a halogen, mostly from groups 13 and 14), ωB97M-V is off by a mean of 11 kJ/mol (3.7%), and passes the marks that were set beforehand.", "check_of_the_search": "Of 139 random reactions that were searched again, with 2.5 times the effort and other random starts, 0 of 263 species and 2 of 32 saddles came out over 4 kJ/mol lower. The largest fall in a barrier was 41 kJ/mol (13%). The reaction enthalpies moved by a mean of 0.1 kJ/mol (0.04%). That leaves out 1 whose repeat hadn't ended.", "products_less_reactants": {"enthalpy_at_298_K_kJ_per_mol": {"ωB97M-V": 71.8, "PBE0-D3(BJ)": 82.8, "r²SCAN-D4": 74.6, "ωB97M(2)": 76.0}, "agreement": "The 4 values agree on its sign. They span 11 kJ/mol, or 15% of ωB97M-V's.", "its_parts_kJ_per_mol": {"ωB97M-V electronic energy": 82.9, "spin–orbit shift": 0.0, "PBE0-D3(BJ) zero-point energy": -15.6, "heating to 298 K": 4.5}, "PBE0-D3(BJ)_entropy_at_298_K_J_per_mol_K": 182, "ωB97M-V_Gibbs_energy_at_1_bar_kJ_per_mol": {"298 K": 17, "500 K": -20, "700 K": -56}, "D3(BJ)_dispersion's_part_of_PBE0's_value_kJ_per_mol": 23.9}, "barrier": {"path": "One step, in the reactant's spin, in which a hydrogen moves from the alkyl group's second carbon to the ligand's donor atom, whose bond to that group breaks. No other mechanism was searched, and one may be faster.", "search": "It's the lowest found in 48 tries with the learned potential OrbMol-v2, refined in PBE0-D3(BJ). Only the potential's own saddle, which lies close by, was followed downhill to both sides.", "check_against_measurements": "This kind of step is unchecked, as the check had no such case. A check on 9 measured activation energies (of β-hydride elimination from alkyls of B, Al and Ga, and of the decay of SiH4, Si2H6 and GeH4) missed its marks, as only 5 gave a saddle in PBE0. With ωB97M-V added for such saddles, 9 of the same cases give one, and ωB97M-V is off by a mean of 10 kJ/mol (6.3%), and most on Si2H6, whose saddle lies under its products. Its changes between like molecules are 83% off, and too few are clear for a verdict.", "from_the_separate_reactants_to_the_saddle_without_tunnelling": {"enthalpy_at_298_K_kJ_per_mol": {"ωB97M-V": 293.7, "PBE0-D3(BJ)": 282.2, "r²SCAN-D4": 274.6, "ωB97M(2)": 290.7}, "agreement": "The 4 values agree on its sign. They span 19 kJ/mol, or 7% of ωB97M-V's.", "its_parts_kJ_per_mol": {"ωB97M-V electronic energy": 307.8, "spin–orbit shift": 0.0, "PBE0-D3(BJ) zero-point energy": -13.9, "heating to 298 K": -0.2}, "PBE0-D3(BJ)_entropy_at_298_K_J_per_mol_K": 6, "ωB97M-V_Gibbs_energy_at_1_bar_kJ_per_mol": {"298 K": 292, "500 K": 290, "700 K": 289}, "D3(BJ)_dispersion's_part_of_PBE0's_value_kJ_per_mol": 0.0}, "saddle_in_PBE0-D3(BJ)": {"imaginary_wavenumber_cm⁻¹": 659, "breaking": [{"bond": "C–H", "length_Å": 1.775, "order": 0.24}, {"bond": "N–C", "length_Å": 1.552, "order": 0.86}], "forming": [{"bond": "N–H", "length_Å": 1.119, "order": 0.61}], "moving_hydrogen's_intrinsic_charge_e": 0.28, "centre's_intrinsic_charge_e": 1.47, "atoms_Å": "Nb 0.000 0.000 0.000; C 1.372 3.577 -0.869; C 1.913 2.177 -1.124; N 1.606 1.222 -0.076; C 2.520 1.362 1.037; H 0.281 3.561 -0.815; H 1.662 4.253 -1.676; H 1.751 3.998 0.065; H 3.003 2.229 -1.251; H 1.499 1.813 -2.063; H 3.526 1.036 0.740; H 2.201 0.756 1.884; H 2.607 2.396 1.393; C -0.569 -0.459 3.948; C -1.236 0.024 2.671; N -0.349 0.807 1.820; C -0.146 2.128 2.353; H -0.231 0.370 4.571; H 0.289 -1.093 3.717; H -1.271 -1.058 4.531; H -2.128 0.618 2.917; H -1.599 -0.851 2.121; H 0.422 2.115 3.291; H -1.107 2.615 2.573; H 0.391 2.750 1.641; C 1.192 -2.052 -3.271; C 1.405 -0.770 -2.482; N 0.171 -0.164 -2.011; C -0.580 0.431 -3.086; H 0.655 -2.788 -2.671; H 2.153 -2.481 -3.562; H 0.621 -1.874 -4.183; H 1.968 -0.053 -3.100; H 2.044 -0.983 -1.619; H -1.425 0.991 -2.692; H -0.968 -0.317 -3.788; H 0.044 1.122 -3.671; C -0.767 -3.851 1.326; C -0.214 -3.208 0.104; N 0.474 -1.949 0.696; C 1.878 -2.240 1.004; H -0.242 -4.744 1.658; H -1.843 -4.011 1.314; H -0.072 -2.245 1.626; H 0.553 -3.746 -0.461; H -0.967 -2.862 -0.605; H 1.915 -3.155 1.605; H 2.327 -1.430 1.577; H 2.453 -2.387 0.090; C -3.650 -1.678 -0.380; C -2.703 -0.790 -1.173; N -1.975 0.150 -0.337; C -2.808 1.262 0.053; H -4.407 -1.094 0.146; H -4.171 -2.367 -1.048; H -3.102 -2.266 0.359; H -3.271 -0.245 -1.942; H -1.986 -1.415 -1.708; H -3.688 0.936 0.619; H -3.177 1.808 -0.828; H -2.254 1.964 0.673"}}, "rates": {"method": "Transition-state theory for this one path, with no tunnelling or recrossing. It's capped where the step or its reverse would outrun the collisions of hard spheres 5 Å across. It's the forward rate alone, in the high-pressure limit, so a small molecule at a reactor's pressure can be far slower, and a surface far faster. The rates aren't checked against measurements, and an error of 10 kJ/mol changes one 8-fold at 300 °C. The methods share their entropies, whose error can be tenfold too, and isn't in the spread.", "200 °C": {"log10_of_the_rate_per_s": {"ωB97M-V": -19.1, "PBE0-D3(BJ)": -17.8, "r²SCAN-D4": -17.0, "ωB97M(2)": -18.7}, "spread_across_methods_in_powers_of_ten": 2.1, "in_ωB97M-V": {"set_by": "the saddle", "ΔH_kJ_per_mol": 294, "log10_of_the_prefactor_of_exp(−ΔH/RT)_per_s": 13.4}}, "300 °C": {"log10_of_the_rate_per_s": {"ωB97M-V": -13.3, "PBE0-D3(BJ)": -12.3, "r²SCAN-D4": -11.6, "ωB97M(2)": -13.1}, "spread_across_methods_in_powers_of_ten": 1.7, "in_ωB97M-V": {"set_by": "the saddle", "ΔH_kJ_per_mol": 294, "log10_of_the_prefactor_of_exp(−ΔH/RT)_per_s": 13.5}}, "400 °C": {"log10_of_the_rate_per_s": {"ωB97M-V": -9.3, "PBE0-D3(BJ)": -8.4, "r²SCAN-D4": -7.8, "ωB97M(2)": -9.0}, "spread_across_methods_in_powers_of_ten": 1.5, "in_ωB97M-V": {"set_by": "the saddle", "ΔH_kJ_per_mol": 294, "log10_of_the_prefactor_of_exp(−ΔH/RT)_per_s": 13.5}}}, "species": [{"species": "Nb(NEtMe)5", "name": "pentakis(ethylmethylamido)niobium", "formula": "C15H40N5Nb", "spin": "singlet", "starts_relaxed": {"by the learned potential": 60, "by DFT, until clearly higher": 3}, "in_PBE0-D3(BJ)": {"bonds_to_the_centre": [{"ligand": "NEtMe", "count": 2, "distances_Å": {"Nb–N": 2.043}, "bond_order": 0.92, "relaxed_force_constant_N_per_m": 247, "ligand's_intrinsic_charge_e": -0.31}, {"ligand": "NEtMe", "count": 2, "distances_Å": {"Nb–N": 2.032}, "bond_order": 0.89, "relaxed_force_constant_N_per_m": 253, "ligand's_intrinsic_charge_e": -0.31}, {"ligand": "NEtMe", "count": 1, "distances_Å": {"Nb–N": 1.98}, "bond_order": 1.0, "relaxed_force_constant_N_per_m": 322, "ligand's_intrinsic_charge_e": -0.25}], "angles_degrees": {"N–Nb–N": [85, 86, 103, 105, 107, 146, 152]}, "centre's_charge_e": {"intrinsic": 1.48, "Bader": 2.51}, "dipole_moment_D": 0.68, "highest_filled_level_eV": -5.42, "orbital_gap_eV": 4.76, "zero_point_energy_kJ_per_mol": 1452.6, "entropy_at_298_K_J_per_mol_K": 783, "strongest_harmonic_infrared_bands_[cm⁻¹,km/mol]": [[1020, 449], [2964, 273], [2976, 437], [2997, 277], [3113, 172]], "atoms_Å": "Nb 0.000 0.000 0.000; C 1.824 3.219 -1.197; C 2.340 1.790 -1.102; N 1.763 1.031 -0.009; C 2.495 1.283 1.214; H 0.750 3.222 -1.397; H 2.320 3.760 -2.007; H 1.998 3.775 -0.273; H 3.433 1.811 -0.989; H 2.129 1.282 -2.041; H 3.523 0.903 1.126; H 2.022 0.789 2.061; H 2.570 2.352 1.455; C -0.274 -0.103 3.885; C -1.173 0.338 2.740; N -0.451 1.034 1.690; C -0.316 2.438 1.963; H 0.254 0.745 4.327; H 0.471 -0.814 3.524; H -0.855 -0.584 4.675; H -1.976 0.979 3.135; H -1.674 -0.539 2.318; H 0.184 2.629 2.923; H -1.294 2.941 2.010; H 0.268 2.924 1.182; C 0.777 -2.336 -3.028; C 1.303 -1.006 -2.512; N 0.252 -0.140 -2.011; C -0.357 0.633 -3.059; H 0.298 -2.890 -2.219; H 1.587 -2.949 -3.432; H 0.042 -2.190 -3.822; H 1.860 -0.499 -3.315; H 2.031 -1.187 -1.715; H -1.175 1.234 -2.664; H -0.763 0.000 -3.859; H 0.363 1.319 -3.532; C 2.270 -3.433 0.390; C 1.691 -2.243 1.140; N 0.383 -1.821 0.677; C -0.653 -2.803 0.902; H 3.268 -3.662 0.768; H 2.349 -3.222 -0.677; H 1.659 -4.329 0.513; H 1.633 -2.491 2.212; H 2.378 -1.400 1.052; H -0.492 -3.717 0.320; H -1.626 -2.401 0.624; H -0.696 -3.088 1.963; C -3.040 2.303 -0.811; C -2.961 1.065 0.071; N -2.004 0.077 -0.386; C -2.604 -0.781 -1.386; H -3.287 2.049 -1.844; H -3.806 2.992 -0.447; H -2.083 2.830 -0.811; H -3.957 0.602 0.127; H -2.700 1.374 1.081; H -3.026 -0.224 -2.233; H -3.427 -1.360 -0.943; H -1.875 -1.483 -1.787"}}, {"species": "Nb(NHMe)(NEtMe)4", "name": "tetrakis(ethylmethylamido)(methylamido)niobium", "formula": "C13H36N5Nb", "spin": "singlet", "starts_relaxed": {"by the learned potential": 52, "by DFT, until clearly higher": 2}, "in_PBE0-D3(BJ)": {"bonds_to_the_centre": [{"ligand": "NHMe", "count": 1, "distances_Å": {"Nb–N": 2.026}, "bond_order": 0.94, "relaxed_force_constant_N_per_m": 274, "ligand's_intrinsic_charge_e": -0.32}, {"ligand": "NEtMe", "count": 2, "distances_Å": {"Nb–N": 2.036}, "bond_order": 0.88, "relaxed_force_constant_N_per_m": 245, "ligand's_intrinsic_charge_e": -0.31}, {"ligand": "NEtMe", "count": 1, "distances_Å": {"Nb–N": 2.019}, "bond_order": 0.92, "relaxed_force_constant_N_per_m": 262, "ligand's_intrinsic_charge_e": -0.29}, {"ligand": "NEtMe", "count": 1, "distances_Å": {"Nb–N": 1.977}, "bond_order": 1.0, "relaxed_force_constant_N_per_m": 325, "ligand's_intrinsic_charge_e": -0.25}], "angles_degrees": {"N–Nb–N": [83, 85, 87, 105, 106, 107, 147, 150]}, "centre's_charge_e": {"intrinsic": 1.48, "Bader": 2.52}, "dipole_moment_D": 0.51, "highest_filled_level_eV": -5.48, "orbital_gap_eV": 4.83, "zero_point_energy_kJ_per_mol": 1302.9, "entropy_at_298_K_J_per_mol_K": 747, "strongest_harmonic_infrared_bands_[cm⁻¹,km/mol]": [[900, 171], [1019, 377], [2970, 174], [2980, 371], [2990, 233]], "atoms_Å": "Nb 0.000 0.000 0.000; C -2.325 1.917 -1.013; N -1.783 0.607 -0.746; H -2.615 2.020 -2.067; H -3.213 2.151 -0.412; H -1.575 2.680 -0.806; H -2.474 -0.104 -0.936; C -2.922 -2.457 0.747; C -1.424 -2.701 0.604; N -0.757 -1.855 -0.359; C -1.068 -2.218 -1.719; H -3.352 -3.140 1.483; H -3.452 -2.615 -0.195; H -3.115 -1.435 1.079; H -0.954 -2.548 1.577; H -1.260 -3.755 0.332; H -0.454 -1.651 -2.420; H -2.119 -2.036 -1.996; H -0.874 -3.287 -1.886; C 1.258 3.686 0.240; C 1.203 2.477 1.161; N -0.036 1.730 1.040; C -1.093 2.269 1.852; H 1.205 3.366 -0.802; H 0.426 4.368 0.429; H 2.187 4.243 0.383; H 1.344 2.803 2.203; H 2.046 1.816 0.937; H -2.015 1.709 1.694; H -1.301 3.323 1.622; H -0.847 2.219 2.923; C -0.129 -0.926 3.806; C 1.005 -0.359 2.964; N 0.997 -0.813 1.587; C 1.649 -2.102 1.473; H -0.054 -0.585 4.841; H -1.094 -0.603 3.410; H -0.117 -2.019 3.816; H 1.965 -0.628 3.426; H 0.942 0.728 2.978; H 1.541 -2.503 0.466; H 2.721 -2.009 1.694; H 1.243 -2.849 2.169; C 2.998 -1.371 -2.217; C 2.695 -0.162 -1.344; N 1.323 0.300 -1.438; C 1.018 0.961 -2.686; H 2.351 -2.207 -1.945; H 4.036 -1.684 -2.088; H 2.847 -1.155 -3.276; H 3.369 0.665 -1.612; H 2.910 -0.410 -0.302; H 1.720 1.785 -2.871; H 1.079 0.280 -3.544; H 0.009 1.370 -2.663"}}, {"species": "C2H4", "name": "ethylene", "formula": "C2H4", "smiles": "C=C", "spin": "singlet"}], "run_times": ["search over shapes, conformers and spins, with the learned potential OrbMol-v2, 3 runs (6 to 61 atoms): 14 to 1,689 s each on 4 vCPUs (AMD EPYC).", "PBE0-D3(BJ) relaxations and vibrations, in the DFT code, 2 runs (55 to 61 atoms): 996 to 2,356 s each on 32 vCPUs (AMD EPYC, Intel Xeon).", "single points in four functionals, with PBE0's charges and bond orders, in the DFT code, 3 runs (55 to 61 atoms): 479 to 808 s each on 32 vCPUs (AMD EPYC, Intel Xeon).", "PBE0-D3(BJ) relaxations and vibrations, in the DFT code (6 atoms): 10 s on 4 vCPUs (AMD EPYC).", "single points in four functionals, with PBE0's charges and bond orders, in the DFT code (6 atoms): 17 s on 4 vCPUs (AMD EPYC).", "PBE0 single points without and with spin–orbit coupling, in the DFT code, 2 runs (61 atoms): 87 to 167 s each on 32 vCPUs (AMD EPYC, Intel Xeon).", "PBE0 single points without and with spin–orbit coupling, in the DFT code (55 atoms): 72 s on 16 vCPUs (AMD EPYC).", "PBE0 single points without and with spin–orbit coupling, in the DFT code (6 atoms): 3 s on 4 vCPUs (AMD EPYC).", "search for the saddle point, with the learned potential OrbMol-v2 (61 atoms): 4,466 s on 4 vCPUs (AMD EPYC).", "PBE0-D3(BJ) saddle search and vibrations, in the DFT code (61 atoms): 1,149 s on 32 vCPUs (AMD EPYC)."]}